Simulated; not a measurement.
{"material": "amorphous Si₀.₆Ti₀.₄O₂ on 4H-SiC", "family": "amorphous insulators on GaN and silicon carbide", "design": {"channel": "4H-SiC", "host": "Si", "guest": "Ti", "share": 0.4, "nitrogen": 0}, "what": "one periodic stack of amorphous Si₀.₆Ti₀.₄O₂ and 4H-SiC(0001), with two interfaces", "formula": "Ti14C120H24O82Si141", "method": "Quenched from the melt with the learned potential PET-MAD, and partly relaxed in r²SCAN with the channel's inner planes held. The barriers use this stack's line-up, HSE06 edges for the channel, and dielectric-dependent PBE0 edges for the vibrating glass. The channel is two mirrored halves, whose backs are capped with hydrogen and face each other across a gap.", "check_against_measurements": {"summary": "Barriers for holes were compared with 18 photoemission values from three groups, mostly of simple oxides on GaN. A change of insulator within one group's values was 0.63 eV off, against 1.03 eV for predicting no change, but among the metal oxides alone it was hardly better than predicting no change. Barriers for electrons failed the same check (1.6 eV off, no better than no change), and oxynitrides, the interface's own dipole and the other properties are unchecked.", "properties": {"barrier for holes": {"bar": "missed, with an error in a change of 0.63 eV, where 0.5 was allowed and predicting no change gives 1.03", "least_change_taken_as_resolved": "0.65 eV"}}, "failed": {"barrier for electrons": "an error in a change of 1.63 eV, against a bar of 0.50 and 1.60 for predicting no change"}}, "known_limit": "Against 12 measured cases on GaN and SiC, ten of this method's conduction edges were within about 0.8 eV, as often high as low. MgO's was about 3 eV too low, and that of an oxide of Al and Ti 1.5 eV too high. So a change in the barrier for electrons between insulators was no better than predicting none.", "caveats": ["By our own rule, a cell is partly crystallised if its cations' strongest Bragg peak is over half a perfect crystal's. Glassy ones have 0.15 to 0.4 of it, and some lie between.", "The hybrid's gaps of these glasses can miss those of real films by about 2 eV either way. Silica's is 9.9 eV against a measured 8.9 (Afanas'ev and Stesmans, 2000), and MgO's barriers on GaN are 2.3 eV for holes and 0.1 for electrons, against a measured 1.2 and 2.8 (Supardan and colleagues, 2019)."], "against_photoemission": "This very pair wasn't compared. In the check's SiO₂ on 4H-SiC, the insulator's conduction edge over the channel's valence edge is 0.13 eV above one group's measured value, and the barrier for holes is 0.88 eV above one group's measured value. This design may miss by another amount.", "quench_ps": 13.8, "partly_crystallised": false, "strongest_bragg_peak_of_the_cations": 0.268, "barriers_ev": {"electrons": 0.863, "holes": 3.065}, "r2scan_gap_at_one_k_point_ev": 1.626, "largest_force_left_ev_angstrom": 0.102, "structure_from_learned_potential": {"lattice_angstrom": [[9.228, 5.328, 0.0], [-9.228, 5.328, 0.0], [0.0, 0.0, 46.819]], "sites_fractional": [["Si", 0.0006, 0.5023, 0.5826], ["Si", 0.1621, 0.8279, 0.585], ["Si", 0.9995, 0.0005, 0.5855], ["Si", 0.1628, 0.3346, 0.5851], ["Si", 0.3287, 0.6645, 0.5832], ["Si", 0.332, 0.1718, 0.586], ["Si", 0.5029, 0.5039, 0.5847], ["Si", 0.6618, 0.8256, 0.5863], ["Si", 0.4954, 0.9993, 0.5873], ["Si", 0.6698, 0.341, 0.5857], ["Si", 0.8349, 0.6737, 0.5854], ["Si", 0.8342, 0.1686, 0.5845], ["C", 0.1656, 0.6671, 0.5696], ["C", 0.3304, 0.0009, 0.5736], ["C", 0.1646, 0.1684, 0.5724], ["C", 0.3325, 0.4987, 0.5718], ["C", 0.4993, 0.8342, 0.573], ["C", 0.5006, 0.3352, 0.5723], ["C", 0.6673, 0.6676, 0.5707], ["C", 0.8292, 0.9971, 0.5731], ["C", 0.6639, 0.1677, 0.5736], ["C", 0.8344, 0.5051, 0.5718], ["C", 0.0016, 0.8364, 0.5715], ["C", 0.9985, 0.3343, 0.5704], ["Si", 0.1664, 0.6668, 0.5304], ["Si", 0.3328, 0.0002, 0.5322], ["Si", 0.1662, 0.1668, 0.5318], ["Si", 0.333, 0.4994, 0.5315], ["Si", 0.5004, 0.834, 0.532], ["Si", 0.5002, 0.3337, 0.5317], ["Si", 0.667, 0.6671, 0.5312], ["Si", 0.8322, 0.9988, 0.532], ["Si", 0.6657, 0.1667, 0.5322], ["Si", 0.8332, 0.5011, 0.5314], ["Si", 0.0003, 0.8339, 0.5315], ["Si", 0.9999, 0.3334, 0.5309], ["C", 0.1667, 0.5, 0.5182], ["C", 0.3333, 0.8333, 0.5182], ["C", 0.1667, 1.0, 0.5182], ["C", 0.3333, 0.3333, 0.5182], ["C", 0.5, 0.6667, 0.5182], ["C", 0.5, 0.1667, 0.5182], ["C", 0.6667, 0.5, 0.5182], ["C", 0.8333, 0.8333, 0.5182], ["C", 0.6667, 1.0, 0.5182], ["C", 0.8333, 0.3333, 0.5182], ["C", 0.0, 0.6667, 0.5182], ["C", 0.0, 0.1667, 0.5182], ["Si", 0.1667, 0.5, 0.4778], ["Si", 0.3333, 0.8333, 0.4778], ["Si", 0.1667, 1.0, 0.4778], ["Si", 0.3333, 0.3333, 0.4778], ["Si", 0.5, 0.6667, 0.4778], ["Si", 0.5, 0.1667, 0.4778], ["Si", 0.6667, 0.5, 0.4778], ["Si", 0.8333, 0.8333, 0.4778], ["Si", 0.6667, 1.0, 0.4778], ["Si", 0.8333, 0.3333, 0.4778], ["Si", 0.0, 0.6667, 0.4778], ["Si", 0.0, 0.1667, 0.4778], ["C", 0.1667, 0.6667, 0.4643], ["C", 0.3333, 0.0, 0.4643], ["C", 0.1667, 0.1667, 0.4643], ["C", 0.3333, 0.5, 0.4643], ["C", 0.5, 0.8333, 0.4643], ["C", 0.5, 0.3333, 0.4643], ["C", 0.6667, 0.6667, 0.4643], ["C", 0.8333, 0.0, 0.4643], ["C", 0.6667, 0.1667, 0.4643], ["C", 0.8333, 0.5, 0.4643], ["C", 0.0, 0.8333, 0.4643], ["C", 0.0, 0.3333, 0.4643], ["Si", 0.1667, 0.6667, 0.424], ["Si", 0.3333, 0.0, 0.424], ["Si", 0.1667, 0.1667, 0.424], ["Si", 0.3333, 0.5, 0.424], ["Si", 0.5, 0.8333, 0.424], ["Si", 0.5, 0.3333, 0.424], ["Si", 0.6667, 0.6667, 0.424], ["Si", 0.8333, 0.0, 0.424], ["Si", 0.6667, 0.1667, 0.424], ["Si", 0.8333, 0.5, 0.424], ["Si", 0.0, 0.8333, 0.424], ["Si", 0.0, 0.3333, 0.424], ["C", 1.0, 0.5, 0.4107], ["C", 0.1667, 0.8333, 0.4107], ["C", 0.0, 0.0, 0.4107], ["C", 0.1667, 0.3333, 0.4107], ["C", 0.3333, 0.6667, 0.4107], ["C", 0.3333, 0.1667, 0.4107], ["C", 0.5, 0.5, 0.4107], ["C", 0.6667, 0.8333, 0.4107], ["C", 0.5, 1.0, 0.4107], ["C", 0.6667, 0.3333, 0.4107], ["C", 0.8333, 0.6667, 0.4107], ["C", 0.8333, 0.1667, 0.4107], ["Si", 1.0, 0.5, 0.3702], ["Si", 0.1667, 0.8333, 0.3702], ["Si", 0.0, 0.0, 0.3702], ["Si", 0.1667, 0.3333, 0.3702], ["Si", 0.3333, 0.6667, 0.3702], ["Si", 0.3333, 0.1667, 0.3702], ["Si", 0.5, 0.5, 0.3702], ["Si", 0.6667, 0.8333, 0.3702], ["Si", 0.5, 1.0, 0.3702], ["Si", 0.6667, 0.3333, 0.3702], ["Si", 0.8333, 0.6667, 0.3702], ["Si", 0.8333, 0.1667, 0.3702], ["C", 0.1667, 0.6667, 0.3567], ["C", 0.3333, 0.0, 0.3567], ["C", 0.1667, 0.1667, 0.3567], ["C", 0.3333, 0.5, 0.3567], ["C", 0.5, 0.8333, 0.3567], ["C", 0.5, 0.3333, 0.3567], ["C", 0.6667, 0.6667, 0.3567], ["C", 0.8333, 0.0, 0.3567], ["C", 0.6667, 0.1667, 0.3567], ["C", 0.8333, 0.5, 0.3567], ["C", 0.0, 0.8333, 0.3567], ["C", 0.0, 0.3333, 0.3567], ["H", 0.1667, 0.6667, 0.3339], ["H", 0.3333, 0.0, 0.3339], ["H", 0.1667, 0.1667, 0.3339], ["H", 0.3333, 0.5, 0.3339], ["H", 0.5, 0.8333, 0.3339], ["H", 0.5, 0.3333, 0.3339], ["H", 0.6667, 0.6667, 0.3339], ["H", 0.8333, 0.0, 0.3339], ["H", 0.6667, 0.1667, 0.3339], ["H", 0.8333, 0.5, 0.3339], ["H", 0.0, 0.8333, 0.3339], ["H", 0.0, 0.3333, 0.3339], ["Si", 0.9954, 0.5032, 0.9981], ["Si", 0.1681, 0.8427, 0.9976], ["Si", 0.0041, 0.0065, 0.9995], ["Si", 0.1712, 0.3409, 0.9994], ["Si", 0.3332, 0.6687, 0.0004], ["Si", 0.3346, 0.172, 0.0007], ["Si", 0.4989, 0.5047, 0.0003], ["Si", 0.6674, 0.8375, 0.0001], ["Si", 0.5023, 0.0028, 0.0001], ["Si", 0.6676, 0.338, 0.0009], ["Si", 0.8338, 0.6691, 0.0002], ["Si", 0.8332, 0.1693, 0.0001], ["C", 0.1645, 0.6715, 0.011], ["C", 0.3353, 0.0033, 0.0129], ["C", 0.1679, 0.172, 0.0137], ["C", 0.3342, 0.5043, 0.0147], ["C", 0.5001, 0.8356, 0.0138], ["C", 0.5006, 0.3377, 0.0132], ["C", 0.6678, 0.6708, 0.0128], ["C", 0.836, 0.0035, 0.0132], ["C", 0.6671, 0.1703, 0.0137], ["C", 0.8337, 0.5035, 0.0144], ["C", 0.0009, 0.8374, 0.0126], ["C", 0.0004, 0.338, 0.0117], ["Si", 0.1658, 0.6677, 0.0528], ["Si", 0.3335, 0.0, 0.0535], ["Si", 0.1667, 0.1677, 0.0537], ["Si", 0.3335, 0.5005, 0.0541], ["Si", 0.5, 0.8335, 0.0539], ["Si", 0.4998, 0.334, 0.0538], ["Si", 0.6668, 0.6675, 0.0536], ["Si", 0.8342, 0.0006, 0.0536], ["Si", 0.6667, 0.1673, 0.0539], ["Si", 0.8338, 0.5006, 0.0541], ["Si", 0.0004, 0.834, 0.0533], ["Si", 0.0, 0.3344, 0.0531], ["C", 0.1667, 0.5, 0.0671], ["C", 0.3333, 0.8333, 0.0671], ["C", 0.1667, 1.0, 0.0671], ["C", 0.3333, 0.3333, 0.0671], ["C", 0.5, 0.6667, 0.0671], ["C", 0.5, 0.1667, 0.0671], ["C", 0.6667, 0.5, 0.0671], ["C", 0.8333, 0.8333, 0.0671], ["C", 0.6667, 1.0, 0.0671], ["C", 0.8333, 0.3333, 0.0671], ["C", 0.0, 0.6667, 0.0671], ["C", 0.0, 0.1667, 0.0671], ["Si", 0.1667, 0.5, 0.1076], ["Si", 0.3333, 0.8333, 0.1076], ["Si", 0.1667, 1.0, 0.1076], ["Si", 0.3333, 0.3333, 0.1076], ["Si", 0.5, 0.6667, 0.1076], ["Si", 0.5, 0.1667, 0.1076], ["Si", 0.6667, 0.5, 0.1076], ["Si", 0.8333, 0.8333, 0.1076], ["Si", 0.6667, 1.0, 0.1076], ["Si", 0.8333, 0.3333, 0.1076], ["Si", 0.0, 0.6667, 0.1076], ["Si", 0.0, 0.1667, 0.1076], ["C", 0.1667, 0.6667, 0.121], ["C", 0.3333, 0.0, 0.121], ["C", 0.1667, 0.1667, 0.121], ["C", 0.3333, 0.5, 0.121], ["C", 0.5, 0.8333, 0.121], ["C", 0.5, 0.3333, 0.121], ["C", 0.6667, 0.6667, 0.121], ["C", 0.8333, 0.0, 0.121], ["C", 0.6667, 0.1667, 0.121], ["C", 0.8333, 0.5, 0.121], ["C", 0.0, 0.8333, 0.121], ["C", 0.0, 0.3333, 0.121], ["Si", 0.1667, 0.6667, 0.1613], ["Si", 0.3333, 0.0, 0.1613], ["Si", 0.1667, 0.1667, 0.1613], ["Si", 0.3333, 0.5, 0.1613], ["Si", 0.5, 0.8333, 0.1613], ["Si", 0.5, 0.3333, 0.1613], ["Si", 0.6667, 0.6667, 0.1613], ["Si", 0.8333, 0.0, 0.1613], ["Si", 0.6667, 0.1667, 0.1613], ["Si", 0.8333, 0.5, 0.1613], ["Si", 0.0, 0.8333, 0.1613], ["Si", 0.0, 0.3333, 0.1613], ["C", 1.0, 0.5, 0.1747], ["C", 0.1667, 0.8333, 0.1747], ["C", 0.0, 0.0, 0.1747], ["C", 0.1667, 0.3333, 0.1747], ["C", 0.3333, 0.6667, 0.1747], ["C", 0.3333, 0.1667, 0.1747], ["C", 0.5, 0.5, 0.1747], ["C", 0.6667, 0.8333, 0.1747], ["C", 0.5, 1.0, 0.1747], ["C", 0.6667, 0.3333, 0.1747], ["C", 0.8333, 0.6667, 0.1747], ["C", 0.8333, 0.1667, 0.1747], ["Si", 1.0, 0.5, 0.2151], ["Si", 0.1667, 0.8333, 0.2151], ["Si", 0.0, 0.0, 0.2151], ["Si", 0.1667, 0.3333, 0.2151], ["Si", 0.3333, 0.6667, 0.2151], ["Si", 0.3333, 0.1667, 0.2151], ["Si", 0.5, 0.5, 0.2151], ["Si", 0.6667, 0.8333, 0.2151], ["Si", 0.5, 1.0, 0.2151], ["Si", 0.6667, 0.3333, 0.2151], ["Si", 0.8333, 0.6667, 0.2151], ["Si", 0.8333, 0.1667, 0.2151], ["C", 0.1667, 0.6667, 0.2286], ["C", 0.3333, 0.0, 0.2286], ["C", 0.1667, 0.1667, 0.2286], ["C", 0.3333, 0.5, 0.2286], ["C", 0.5, 0.8333, 0.2286], ["C", 0.5, 0.3333, 0.2286], ["C", 0.6667, 0.6667, 0.2286], ["C", 0.8333, 0.0, 0.2286], ["C", 0.6667, 0.1667, 0.2286], ["C", 0.8333, 0.5, 0.2286], ["C", 0.0, 0.8333, 0.2286], ["C", 0.0, 0.3333, 0.2286], ["H", 0.1667, 0.6667, 0.2514], ["H", 0.3333, 0.0, 0.2514], ["H", 0.1667, 0.1667, 0.2514], ["H", 0.3333, 0.5, 0.2514], ["H", 0.5, 0.8333, 0.2514], ["H", 0.5, 0.3333, 0.2514], ["H", 0.6667, 0.6667, 0.2514], ["H", 0.8333, 0.0, 0.2514], ["H", 0.6667, 0.1667, 0.2514], ["H", 0.8333, 0.5, 0.2514], ["H", 0.0, 0.8333, 0.2514], ["H", 0.0, 0.3333, 0.2514], ["O", 0.0473, 0.5408, 0.7182], ["Ti", 0.863, 0.853, 0.6446], ["O", 0.4847, 0.3502, 0.9132], ["O", 0.5635, 0.8276, 0.8704], ["O", 0.2431, 0.4621, 0.706], ["O", 0.0917, 0.5652, 0.8825], ["O", 0.8946, 0.2827, 0.7672], ["O", 0.0194, 0.5108, 0.618], ["O", 0.3839, 0.5186, 0.6597], ["O", 0.6791, 0.0109, 0.9185], ["O", 0.1273, 0.5416, 0.6617], ["O", 0.3187, 0.5841, 0.8637], ["O", 0.5582, 0.5819, 0.8718], ["Si", 0.1783, 0.0278, 0.9506], ["O", 0.0856, 0.2949, 0.8607], ["Ti", 0.0809, 0.3906, 0.8912], ["O", 0.4977, 0.6889, 0.7607], ["O", 0.6519, 0.7938, 0.6216], ["Si", 0.8345, 0.6577, 0.7532], ["O", 0.8208, 0.5205, 0.6755], ["O", 0.1906, 0.3621, 0.9652], ["Ti", 0.5045, 0.8924, 0.8399], ["O", 0.2004, 0.4389, 0.7591], ["O", 0.4833, 0.9935, 0.6224], ["Ti", 0.9954, 0.3317, 0.6411], ["Ti", 0.1162, 0.9525, 0.7742], ["Si", 0.5433, 0.639, 0.645], ["O", 0.2273, 0.3744, 0.9112], ["O", 0.6784, 0.6509, 0.6651], ["O", 0.6229, 0.2366, 0.7698], ["O", 0.0661, 0.2039, 0.729], ["Si", 0.0067, 0.2695, 0.8301], ["Si", 0.783, 0.3363, 0.757], ["O", 0.1839, 0.6871, 0.771], ["Si", 0.2173, 0.6589, 0.8589], ["O", 0.9404, 0.8059, 0.6755], ["O", 0.776, 0.3105, 0.7215], ["Ti", 0.053, 0.2516, 0.7679], ["O", 0.525, 0.4912, 0.8189], ["Si", 0.4256, 0.9591, 0.6556], ["O", 0.3218, 0.1615, 0.9659], ["Ti", 0.4825, 0.0496, 0.7796], ["O", 0.8113, 0.1469, 0.9654], ["Si", 0.5196, 0.4426, 0.8521], ["O", 0.3289, 0.8322, 0.8599], ["O", 0.8079, 0.3074, 0.6604], ["O", 0.3319, 0.6579, 0.9656], ["Si", 0.7571, 0.1597, 0.8335], ["O", 0.3671, 0.7286, 0.7185], ["Ti", 0.2031, 0.5846, 0.7424], ["O", 0.0041, 0.2857, 0.6813], ["Si", 0.7264, 0.1494, 0.8983], ["O", 0.5172, 0.5206, 0.6191], ["O", 0.0299, 0.0157, 0.9644], ["Ti", 0.3564, 0.2155, 0.659], ["O", 0.1727, 0.8779, 0.9626], ["O", 0.6299, 0.2213, 0.9059], ["O", 0.8343, 0.5078, 0.7608], ["O", 0.5238, 0.9514, 0.7539], ["Si", 0.6687, 0.0017, 0.9527], ["O", 0.7971, 0.9602, 0.6663], ["O", 0.0592, 0.082, 0.7778], ["O", 0.9932, 0.9929, 0.6205], ["Ti", 0.9122, 0.4037, 0.6961], ["Si", 0.4737, 0.6636, 0.8816], ["O", 0.1414, 0.3356, 0.6201], ["Si", 0.6468, 0.9143, 0.6818], ["O", 0.3449, 0.0454, 0.6655], ["O", 0.2197, 0.225, 0.6809], ["O", 0.8562, 0.1892, 0.619], ["O", 0.3728, 0.875, 0.8059], ["Si", 0.8023, 0.6581, 0.6871], ["O", 0.7804, 0.4954, 0.9178], ["Ti", 0.3497, 0.5215, 0.9455], ["O", 0.4908, 0.5117, 0.9655], ["Si", 0.7071, 0.3786, 0.6542], ["O", 0.9916, 0.8022, 0.7509], ["O", 0.9642, 0.5018, 0.9629], ["O", 0.2998, 0.7878, 0.6607], ["O", 0.5503, 0.3278, 0.6676], ["O", 0.669, 0.8587, 0.9652], ["Si", 0.1993, 0.7561, 0.8027], ["O", 0.1995, 0.0746, 0.9171], ["O", 0.3158, 0.0398, 0.7682], ["O", 0.8434, 0.7005, 0.6195], ["Si", 0.5168, 0.8136, 0.7385], ["O", 0.3327, 0.1944, 0.6204], ["Si", 0.6388, 0.3745, 0.9002], ["O", 0.8966, 0.2678, 0.9021], ["O", 0.7658, 0.6378, 0.7204], ["O", 0.6494, 0.8789, 0.7154], ["O", 0.6806, 0.3574, 0.966], ["O", 0.3617, 0.3015, 0.8622], ["Ti", 0.3194, 0.6158, 0.681], ["O", 0.4423, 0.6452, 0.9152], ["O", 0.7374, 0.6828, 0.777], ["O", 0.5228, 0.76, 0.6671], ["Ti", 0.5723, 0.6526, 0.7947], ["O", 0.1515, 0.7915, 0.6195], ["O", 0.6848, 0.0984, 0.8649], ["Ti", 0.3045, 0.2584, 0.8996], ["O", 0.6391, 0.4016, 0.8656], ["O", 0.3083, 0.6577, 0.6177], ["Si", 0.8166, 0.5022, 0.9516], ["O", 0.8853, 0.3288, 0.8327], ["O", 0.8292, 0.6495, 0.9652], ["Si", 0.1783, 0.6674, 0.6355], ["O", 0.6857, 0.3694, 0.6201], ["O", 0.5248, 0.0019, 0.9652], ["O", 0.1191, 0.3237, 0.8052], ["O", 0.6071, 0.0795, 0.816], ["O", 0.1491, 0.6304, 0.8269], ["O", 0.564, 0.7849, 0.8163], ["Si", 0.1376, 0.287, 0.7004], ["O", 0.109, 0.8413, 0.8048], ["O", 0.8701, 0.1009, 0.8263], ["O", 0.5675, 0.0091, 0.6758]]}, "structure_after_r2scan": {"lattice_angstrom": [[9.228, 5.328, 0.0], [-9.228, 5.328, 0.0], [0.0, 0.0, 46.819]], "sites_fractional": [["Si", 0.0006, 0.4985, 0.5828], ["Si", 0.1627, 0.824, 0.5854], ["Si", 0.9999, 0.9967, 0.5858], ["Si", 0.164, 0.331, 0.585], ["Si", 0.3293, 0.6608, 0.5833], ["Si", 0.3328, 0.1674, 0.5858], ["Si", 0.5029, 0.4999, 0.5843], ["Si", 0.6627, 0.8217, 0.5865], ["Si", 0.4959, 0.9952, 0.5877], ["Si", 0.6697, 0.3368, 0.5855], ["Si", 0.8348, 0.6691, 0.5853], ["Si", 0.8341, 0.1645, 0.5845], ["C", 0.166, 0.6638, 0.5698], ["C", 0.331, 0.9969, 0.5738], ["C", 0.1653, 0.1649, 0.5725], ["C", 0.3331, 0.496, 0.5717], ["C", 0.4996, 0.8309, 0.5733], ["C", 0.5009, 0.3317, 0.5722], ["C", 0.6675, 0.6641, 0.5707], ["C", 0.8298, 0.9938, 0.5732], ["C", 0.6639, 0.164, 0.5738], ["C", 0.8345, 0.5013, 0.5718], ["C", 0.0022, 0.8329, 0.5717], ["C", 0.9989, 0.3311, 0.5705], ["Si", 0.1663, 0.6663, 0.5306], ["Si", 0.3327, 0.9993, 0.5323], ["Si", 0.1662, 0.1661, 0.5318], ["Si", 0.333, 0.4989, 0.5314], ["Si", 0.5005, 0.8334, 0.5321], ["Si", 0.5003, 0.3331, 0.5317], ["Si", 0.6671, 0.6666, 0.5312], ["Si", 0.8322, 0.9981, 0.5321], ["Si", 0.6655, 0.1659, 0.5323], ["Si", 0.8334, 0.5006, 0.5314], ["Si", 0.0006, 0.8334, 0.5316], ["Si", 0.0, 0.333, 0.5309], ["C", 0.1667, 0.5, 0.5182], ["C", 0.3333, 0.8333, 0.5182], ["C", 0.1667, 1.0, 0.5182], ["C", 0.3333, 0.3333, 0.5182], ["C", 0.5, 0.6667, 0.5182], ["C", 0.5, 0.1667, 0.5182], ["C", 0.6667, 0.5, 0.5182], ["C", 0.8333, 0.8333, 0.5182], ["C", 0.6667, 1.0, 0.5182], ["C", 0.8333, 0.3333, 0.5182], ["C", 0.0, 0.6667, 0.5182], ["C", 0.0, 0.1667, 0.5182], ["Si", 0.1667, 0.5, 0.4778], ["Si", 0.3333, 0.8333, 0.4778], ["Si", 0.1667, 1.0, 0.4778], ["Si", 0.3333, 0.3333, 0.4778], ["Si", 0.5, 0.6667, 0.4778], ["Si", 0.5, 0.1667, 0.4778], ["Si", 0.6667, 0.5, 0.4778], ["Si", 0.8333, 0.8333, 0.4778], ["Si", 0.6667, 1.0, 0.4778], ["Si", 0.8333, 0.3333, 0.4778], ["Si", 0.0, 0.6667, 0.4778], ["Si", 0.0, 0.1667, 0.4778], ["C", 0.1667, 0.6667, 0.4643], ["C", 0.3333, 0.0, 0.4643], ["C", 0.1667, 0.1667, 0.4643], ["C", 0.3333, 0.5, 0.4643], ["C", 0.5, 0.8333, 0.4643], ["C", 0.5, 0.3333, 0.4643], ["C", 0.6667, 0.6667, 0.4643], ["C", 0.8333, 0.0, 0.4643], ["C", 0.6667, 0.1667, 0.4643], ["C", 0.8333, 0.5, 0.4643], ["C", 0.0, 0.8333, 0.4643], ["C", 0.0, 0.3333, 0.4643], ["Si", 0.1667, 0.6667, 0.424], ["Si", 0.3333, 0.0, 0.424], ["Si", 0.1667, 0.1667, 0.424], ["Si", 0.3333, 0.5, 0.424], ["Si", 0.5, 0.8333, 0.424], ["Si", 0.5, 0.3333, 0.424], ["Si", 0.6667, 0.6667, 0.424], ["Si", 0.8333, 0.0, 0.424], ["Si", 0.6667, 0.1667, 0.424], ["Si", 0.8333, 0.5, 0.424], ["Si", 0.0, 0.8333, 0.424], ["Si", 0.0, 0.3333, 0.424], ["C", 1.0, 0.5, 0.4107], ["C", 0.1667, 0.8333, 0.4107], ["C", 0.0, 0.0, 0.4107], ["C", 0.1667, 0.3333, 0.4107], ["C", 0.3333, 0.6667, 0.4107], ["C", 0.3333, 0.1667, 0.4107], ["C", 0.5, 0.5, 0.4107], ["C", 0.6667, 0.8333, 0.4107], ["C", 0.5, 1.0, 0.4107], ["C", 0.6667, 0.3333, 0.4107], ["C", 0.8333, 0.6667, 0.4107], ["C", 0.8333, 0.1667, 0.4107], ["Si", 1.0, 0.5, 0.3702], ["Si", 0.1667, 0.8333, 0.3702], ["Si", 0.0, 0.0, 0.3702], ["Si", 0.1667, 0.3333, 0.3702], ["Si", 0.3333, 0.6667, 0.3702], ["Si", 0.3333, 0.1667, 0.3702], ["Si", 0.5, 0.5, 0.3702], ["Si", 0.6667, 0.8333, 0.3702], ["Si", 0.5, 1.0, 0.3702], ["Si", 0.6667, 0.3333, 0.3702], ["Si", 0.8333, 0.6667, 0.3702], ["Si", 0.8333, 0.1667, 0.3702], ["C", 0.1667, 0.6667, 0.3567], ["C", 0.3333, 0.0, 0.3567], ["C", 0.1667, 0.1667, 0.3567], ["C", 0.3333, 0.5, 0.3567], ["C", 0.5, 0.8333, 0.3567], ["C", 0.5, 0.3333, 0.3567], ["C", 0.6667, 0.6667, 0.3567], ["C", 0.8333, 0.0, 0.3567], ["C", 0.6667, 0.1667, 0.3567], ["C", 0.8333, 0.5, 0.3567], ["C", 0.0, 0.8333, 0.3567], ["C", 0.0, 0.3333, 0.3567], ["H", 0.1667, 0.6667, 0.3339], ["H", 0.3333, 0.0, 0.3339], ["H", 0.1667, 0.1667, 0.3339], ["H", 0.3333, 0.5, 0.3339], ["H", 0.5, 0.8333, 0.3339], ["H", 0.5, 0.3333, 0.3339], ["H", 0.6667, 0.6667, 0.3339], ["H", 0.8333, 0.0, 0.3339], ["H", 0.6667, 0.1667, 0.3339], ["H", 0.8333, 0.5, 0.3339], ["H", 0.0, 0.8333, 0.3339], ["H", 0.0, 0.3333, 0.3339], ["Si", 0.9952, 0.5014, 0.9985], ["Si", 0.1675, 0.84, 0.9982], ["Si", 0.0032, 0.004, 0.9997], ["Si", 0.1702, 0.3392, 0.9995], ["Si", 0.3338, 0.6674, 0.0004], ["Si", 0.3334, 0.1694, 0.0008], ["Si", 0.4985, 0.5026, 0.0006], ["Si", 0.6667, 0.8351, 0.0007], ["Si", 0.5014, 0.0008, 0.0006], ["Si", 0.6671, 0.336, 0.0012], ["Si", 0.8332, 0.6673, 0.0006], ["Si", 0.8317, 0.1665, 0.0002], ["C", 0.1649, 0.6695, 0.011], ["C", 0.3348, 0.0017, 0.0131], ["C", 0.1673, 0.1708, 0.0137], ["C", 0.3338, 0.5027, 0.0147], ["C", 0.4995, 0.8338, 0.0141], ["C", 0.4998, 0.3355, 0.0132], ["C", 0.6672, 0.6688, 0.013], ["C", 0.8357, 0.0016, 0.0134], ["C", 0.6666, 0.1688, 0.0138], ["C", 0.8335, 0.5019, 0.0147], ["C", 0.0001, 0.8352, 0.0129], ["C", 0.9994, 0.3358, 0.0117], ["Si", 0.1659, 0.6673, 0.0529], ["Si", 0.3335, 0.9998, 0.0536], ["Si", 0.1665, 0.1676, 0.0537], ["Si", 0.3334, 0.5003, 0.0541], ["Si", 0.4996, 0.833, 0.0539], ["Si", 0.4996, 0.3335, 0.0538], ["Si", 0.6666, 0.6671, 0.0537], ["Si", 0.8343, 0.0003, 0.0537], ["Si", 0.6666, 0.167, 0.0539], ["Si", 0.8337, 0.5003, 0.0541], ["Si", 0.0001, 0.8335, 0.0534], ["Si", 0.9997, 0.3337, 0.053], ["C", 0.1667, 0.5, 0.0671], ["C", 0.3333, 0.8333, 0.0671], ["C", 0.1667, 1.0, 0.0671], ["C", 0.3333, 0.3333, 0.0671], ["C", 0.5, 0.6667, 0.0671], ["C", 0.5, 0.1667, 0.0671], ["C", 0.6667, 0.5, 0.0671], ["C", 0.8333, 0.8333, 0.0671], ["C", 0.6667, 1.0, 0.0671], ["C", 0.8333, 0.3333, 0.0671], ["C", 0.0, 0.6667, 0.0671], ["C", 0.0, 0.1667, 0.0671], ["Si", 0.1667, 0.5, 0.1076], ["Si", 0.3333, 0.8333, 0.1076], ["Si", 0.1667, 1.0, 0.1076], ["Si", 0.3333, 0.3333, 0.1076], ["Si", 0.5, 0.6667, 0.1076], ["Si", 0.5, 0.1667, 0.1076], ["Si", 0.6667, 0.5, 0.1076], ["Si", 0.8333, 0.8333, 0.1076], ["Si", 0.6667, 1.0, 0.1076], ["Si", 0.8333, 0.3333, 0.1076], ["Si", 0.0, 0.6667, 0.1076], ["Si", 0.0, 0.1667, 0.1076], ["C", 0.1667, 0.6667, 0.121], ["C", 0.3333, 0.0, 0.121], ["C", 0.1667, 0.1667, 0.121], ["C", 0.3333, 0.5, 0.121], ["C", 0.5, 0.8333, 0.121], ["C", 0.5, 0.3333, 0.121], ["C", 0.6667, 0.6667, 0.121], ["C", 0.8333, 0.0, 0.121], ["C", 0.6667, 0.1667, 0.121], ["C", 0.8333, 0.5, 0.121], ["C", 0.0, 0.8333, 0.121], ["C", 0.0, 0.3333, 0.121], ["Si", 0.1667, 0.6667, 0.1613], ["Si", 0.3333, 0.0, 0.1613], ["Si", 0.1667, 0.1667, 0.1613], ["Si", 0.3333, 0.5, 0.1613], ["Si", 0.5, 0.8333, 0.1613], ["Si", 0.5, 0.3333, 0.1613], ["Si", 0.6667, 0.6667, 0.1613], ["Si", 0.8333, 0.0, 0.1613], ["Si", 0.6667, 0.1667, 0.1613], ["Si", 0.8333, 0.5, 0.1613], ["Si", 0.0, 0.8333, 0.1613], ["Si", 0.0, 0.3333, 0.1613], ["C", 1.0, 0.5, 0.1747], ["C", 0.1667, 0.8333, 0.1747], ["C", 0.0, 0.0, 0.1747], ["C", 0.1667, 0.3333, 0.1747], ["C", 0.3333, 0.6667, 0.1747], ["C", 0.3333, 0.1667, 0.1747], ["C", 0.5, 0.5, 0.1747], ["C", 0.6667, 0.8333, 0.1747], ["C", 0.5, 1.0, 0.1747], ["C", 0.6667, 0.3333, 0.1747], ["C", 0.8333, 0.6667, 0.1747], ["C", 0.8333, 0.1667, 0.1747], ["Si", 1.0, 0.5, 0.2151], ["Si", 0.1667, 0.8333, 0.2151], ["Si", 0.0, 0.0, 0.2151], ["Si", 0.1667, 0.3333, 0.2151], ["Si", 0.3333, 0.6667, 0.2151], ["Si", 0.3333, 0.1667, 0.2151], ["Si", 0.5, 0.5, 0.2151], ["Si", 0.6667, 0.8333, 0.2151], ["Si", 0.5, 1.0, 0.2151], ["Si", 0.6667, 0.3333, 0.2151], ["Si", 0.8333, 0.6667, 0.2151], ["Si", 0.8333, 0.1667, 0.2151], ["C", 0.1667, 0.6667, 0.2286], ["C", 0.3333, 0.0, 0.2286], ["C", 0.1667, 0.1667, 0.2286], ["C", 0.3333, 0.5, 0.2286], ["C", 0.5, 0.8333, 0.2286], ["C", 0.5, 0.3333, 0.2286], ["C", 0.6667, 0.6667, 0.2286], ["C", 0.8333, 0.0, 0.2286], ["C", 0.6667, 0.1667, 0.2286], ["C", 0.8333, 0.5, 0.2286], ["C", 0.0, 0.8333, 0.2286], ["C", 0.0, 0.3333, 0.2286], ["H", 0.1667, 0.6667, 0.2514], ["H", 0.3333, 0.0, 0.2514], ["H", 0.1667, 0.1667, 0.2514], ["H", 0.3333, 0.5, 0.2514], ["H", 0.5, 0.8333, 0.2514], ["H", 0.5, 0.3333, 0.2514], ["H", 0.6667, 0.6667, 0.2514], ["H", 0.8333, 0.0, 0.2514], ["H", 0.6667, 0.1667, 0.2514], ["H", 0.8333, 0.5, 0.2514], ["H", 0.0, 0.8333, 0.2514], ["H", 0.0, 0.3333, 0.2514], ["O", 0.0411, 0.5048, 0.7194], ["Ti", 0.8639, 0.8439, 0.6442], ["O", 0.4842, 0.3435, 0.9145], ["O", 0.5777, 0.8173, 0.8691], ["O", 0.24, 0.4402, 0.7058], ["O", 0.1095, 0.5531, 0.8847], ["O", 0.8949, 0.2559, 0.7669], ["O", 0.0193, 0.5044, 0.6184], ["O", 0.3854, 0.5025, 0.6602], ["O", 0.6712, 0.9968, 0.919], ["O", 0.1281, 0.5309, 0.6618], ["O", 0.3383, 0.5841, 0.8592], ["O", 0.5636, 0.5657, 0.8716], ["Si", 0.176, 0.0205, 0.951], ["O", 0.0854, 0.291, 0.8608], ["Ti", 0.076, 0.3711, 0.8933], ["O", 0.496, 0.6544, 0.7593], ["O", 0.6552, 0.7869, 0.6219], ["Si", 0.8333, 0.628, 0.7523], ["O", 0.8212, 0.5064, 0.6754], ["O", 0.1895, 0.362, 0.9651], ["Ti", 0.4979, 0.8552, 0.8383], ["O", 0.2038, 0.4053, 0.7597], ["O", 0.4847, 0.9858, 0.623], ["Ti", 0.9964, 0.3233, 0.6405], ["Ti", 0.1149, 0.9205, 0.7724], ["Si", 0.5443, 0.6274, 0.6449], ["O", 0.2257, 0.3586, 0.9116], ["O", 0.6761, 0.6354, 0.6653], ["O", 0.6227, 0.2045, 0.7715], ["O", 0.0575, 0.1791, 0.7275], ["Si", 0.9994, 0.2423, 0.8307], ["Si", 0.7791, 0.3048, 0.7571], ["O", 0.1773, 0.6471, 0.7713], ["Si", 0.222, 0.6429, 0.8591], ["O", 0.9374, 0.7927, 0.6756], ["O", 0.7657, 0.277, 0.7217], ["Ti", 0.05, 0.22, 0.7671], ["O", 0.5282, 0.4633, 0.8191], ["Si", 0.4264, 0.9475, 0.6561], ["O", 0.3183, 0.1566, 0.966], ["Ti", 0.4798, 0.016, 0.7798], ["O", 0.8074, 0.1405, 0.9654], ["Si", 0.5211, 0.4221, 0.8528], ["O", 0.3312, 0.8166, 0.8599], ["O", 0.8025, 0.2909, 0.6605], ["O", 0.336, 0.6566, 0.9655], ["Si", 0.7509, 0.1332, 0.8355], ["O", 0.3636, 0.7021, 0.7186], ["Ti", 0.2012, 0.5483, 0.7423], ["O", 0.0006, 0.27, 0.6803], ["Si", 0.7202, 0.1394, 0.9], ["O", 0.5164, 0.5128, 0.6188], ["O", 0.0289, 0.0113, 0.9647], ["Ti", 0.3568, 0.2026, 0.6587], ["O", 0.1715, 0.8725, 0.9632], ["O", 0.6276, 0.2124, 0.9098], ["O", 0.8276, 0.476, 0.7604], ["O", 0.5241, 0.9184, 0.7548], ["Si", 0.6646, 0.9942, 0.9532], ["O", 0.7966, 0.9474, 0.6668], ["O", 0.0531, 0.0462, 0.7758], ["O", 0.9942, 0.9873, 0.6209], ["Ti", 0.9014, 0.3779, 0.6966], ["Si", 0.4825, 0.6519, 0.8804], ["O", 0.1443, 0.3301, 0.6201], ["Si", 0.6451, 0.8975, 0.6819], ["O", 0.346, 0.0338, 0.6663], ["O", 0.2146, 0.2056, 0.6799], ["O", 0.8559, 0.1814, 0.619], ["O", 0.3657, 0.8399, 0.8051], ["Si", 0.8012, 0.6433, 0.6867], ["O", 0.7814, 0.4906, 0.9182], ["Ti", 0.3498, 0.5176, 0.9457], ["O", 0.4894, 0.5073, 0.9656], ["Si", 0.7061, 0.3665, 0.6539], ["O", 0.9938, 0.7672, 0.7493], ["O", 0.9649, 0.5002, 0.9633], ["O", 0.3001, 0.7761, 0.6611], ["O", 0.5502, 0.3164, 0.6678], ["O", 0.6666, 0.8528, 0.9657], ["Si", 0.1915, 0.7231, 0.8022], ["O", 0.1977, 0.0619, 0.9172], ["O", 0.315, 0.0071, 0.7675], ["O", 0.8431, 0.6917, 0.6196], ["Si", 0.5146, 0.7821, 0.7381], ["O", 0.3355, 0.1851, 0.6205], ["Si", 0.638, 0.3644, 0.902], ["O", 0.8917, 0.2537, 0.9039], ["O", 0.7623, 0.6134, 0.72], ["O", 0.647, 0.8525, 0.7151], ["O", 0.6814, 0.3557, 0.9664], ["O", 0.3621, 0.2846, 0.8629], ["Ti", 0.3165, 0.5975, 0.6805], ["O", 0.4385, 0.6321, 0.9133], ["O", 0.7417, 0.6577, 0.7766], ["O", 0.5206, 0.7452, 0.6667], ["Ti", 0.5723, 0.6199, 0.7937], ["O", 0.1534, 0.7855, 0.62], ["O", 0.6784, 0.098, 0.8668], ["Ti", 0.3049, 0.2451, 0.9003], ["O", 0.6392, 0.3819, 0.8671], ["O", 0.3078, 0.6494, 0.6179], ["Si", 0.8173, 0.5, 0.9522], ["O", 0.8774, 0.3004, 0.83], ["O", 0.8283, 0.6466, 0.9656], ["Si", 0.178, 0.659, 0.6356], ["O", 0.6868, 0.3626, 0.6201], ["O", 0.5223, 0.9969, 0.9657], ["O", 0.1072, 0.2788, 0.8053], ["O", 0.6039, 0.0406, 0.817], ["O", 0.1417, 0.6064, 0.8281], ["O", 0.5659, 0.7524, 0.8147], ["Si", 0.1316, 0.2661, 0.6992], ["O", 0.1035, 0.8109, 0.8035], ["O", 0.8646, 0.0718, 0.8323], ["O", 0.5652, 0.9924, 0.677]]}, "definitions": "The barrier for holes is the channel's valence edge less the insulator's, and that for electrons is the insulator's conduction edge less the channel's. By our own rule, the glass's valence edge passes over one filled level for every 20 anions, which in oxides usually puts it 0.2 to 0.7 eV under the highest, and with nitrogen can put it further. Its conduction edge passes over up to as many empty levels that are spread over fewer than ten atoms.", "run_times": ["r²SCAN and HSE06 on the channel's crystal (8 atoms): 8 s on 16 vCPUs (Intel Xeon).", "melt, quench and vibrations of the glass with PET-MAD, 6 runs (111 atoms): 844 to 1,694 s each on 4 vCPUs (AMD EPYC, Intel Xeon).", "r²SCAN relaxation of the glass in the DFT code, 6 runs (111 atoms): 128 to 650 s each on 16 vCPUs (AMD EPYC).", "levels of the glass in the DFT code, once with HSE06 and twice with dielectric-dependent PBE0, 6 runs (111 atoms): 292 to 588 s each on 16 vCPUs (AMD EPYC, Intel Xeon).", "melt and quench of the insulator on the channel with PET-MAD, 10 runs (285 atoms): 704 to 1,877 s each on 16 vCPUs (AMD EPYC, Intel Xeon).", "r²SCAN relaxation of the stack in the DFT code, 10 runs (381 atoms): 208 to 591 s each on 16 vCPUs (AMD EPYC, Intel Xeon)."]}